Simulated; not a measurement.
{"material": "amorphous Sc₀.₉Ga₀.₁O₁.₅ on 4H-SiC", "family": "amorphous insulators on GaN and silicon carbide", "design": {"channel": "4H-SiC", "host": "Sc", "guest": "Ga", "share": 0.1, "nitrogen": 0}, "what": "one periodic stack of amorphous Sc₀.₉Ga₀.₁O₁.₅ and 4H-SiC(0001), with two interfaces", "formula": "Ga4Sc36C120H24O72Si120", "method": "Quenched from the melt with the learned potential PET-MAD, and partly relaxed in r²SCAN with the channel's inner planes held. The barriers use this stack's line-up, HSE06 edges for the channel, and dielectric-dependent PBE0 edges for the vibrating glass. The channel is two mirrored halves, whose backs are capped with hydrogen and face each other across a gap.", "check_against_measurements": {"summary": "Barriers for holes were compared with 18 photoemission values from three groups, mostly of simple oxides on GaN. A change of insulator within one group's values was 0.63 eV off, against 1.03 eV for predicting no change, but among the metal oxides alone it was hardly better than predicting no change. Barriers for electrons failed the same check (1.6 eV off, no better than no change), and oxynitrides, the interface's own dipole and the other properties are unchecked.", "properties": {"barrier for holes": {"bar": "missed, with an error in a change of 0.63 eV, where 0.5 was allowed and predicting no change gives 1.03", "least_change_taken_as_resolved": "0.65 eV"}}, "failed": {"barrier for electrons": "an error in a change of 1.63 eV, against a bar of 0.50 and 1.60 for predicting no change"}}, "known_limit": "Against 12 measured cases on GaN and SiC, ten of this method's conduction edges were within about 0.8 eV, as often high as low. MgO's was about 3 eV too low, and that of an oxide of Al and Ti 1.5 eV too high. So a change in the barrier for electrons between insulators was no better than predicting none.", "caveats": ["By our own rule, a cell is partly crystallised if its cations' strongest Bragg peak is over half a perfect crystal's. Glassy ones have 0.15 to 0.4 of it, and some lie between.", "The hybrid's gaps of these glasses can miss those of real films by about 2 eV either way. Silica's is 9.9 eV against a measured 8.9 (Afanas'ev and Stesmans, 2000), and MgO's barriers on GaN are 2.3 eV for holes and 0.1 for electrons, against a measured 1.2 and 2.8 (Supardan and colleagues, 2019)."], "quench_ps": 13.8, "partly_crystallised": false, "strongest_bragg_peak_of_the_cations": 0.262, "barriers_ev": {"electrons": 1.119, "holes": 1.655}, "r2scan_gap_at_one_k_point_ev": 3.083, "largest_force_left_ev_angstrom": 0.153, "structure_from_learned_potential": {"lattice_angstrom": [[9.228, 5.328, 0.0], [-9.228, 5.328, 0.0], [0.0, 0.0, 46.274]], "sites_fractional": [["Si", 0.001, 0.5028, 0.5924], ["Si", 0.1649, 0.8358, 0.5936], ["Si", 0.9955, 0.9992, 0.593], ["Si", 0.1652, 0.3363, 0.592], ["Si", 0.3331, 0.6702, 0.5935], ["Si", 0.329, 0.1711, 0.5929], ["Si", 0.5007, 0.5048, 0.5919], ["Si", 0.6642, 0.8368, 0.5922], ["Si", 0.5027, 0.0054, 0.5934], ["Si", 0.6659, 0.3367, 0.592], ["Si", 0.8312, 0.668, 0.5915], ["Si", 0.8351, 0.1735, 0.5904], ["C", 0.167, 0.6699, 0.5793], ["C", 0.3334, 0.0041, 0.5803], ["C", 0.1624, 0.1673, 0.5792], ["C", 0.3332, 0.5031, 0.5793], ["C", 0.4982, 0.8365, 0.5793], ["C", 0.4981, 0.3358, 0.5788], ["C", 0.666, 0.6706, 0.5783], ["C", 0.8317, 0.0026, 0.5788], ["C", 0.6663, 0.1706, 0.5784], ["C", 0.8335, 0.502, 0.579], ["C", 0.9986, 0.8348, 0.579], ["C", 0.0017, 0.3383, 0.5778], ["Si", 0.1669, 0.6673, 0.5382], ["Si", 0.3334, 0.0007, 0.5386], ["Si", 0.1658, 0.1665, 0.538], ["Si", 0.3333, 0.5007, 0.538], ["Si", 0.4994, 0.8338, 0.5382], ["Si", 0.4994, 0.3335, 0.5379], ["Si", 0.6664, 0.6674, 0.5377], ["Si", 0.8331, 0.0001, 0.5378], ["Si", 0.6661, 0.1672, 0.5377], ["Si", 0.8335, 0.5002, 0.5379], ["Si", 0.9999, 0.8336, 0.538], ["Si", 0.0006, 0.3345, 0.5374], ["C", 0.1667, 0.5, 0.5243], ["C", 0.3333, 0.8333, 0.5243], ["C", 0.1667, 1.0, 0.5243], ["C", 0.3333, 0.3333, 0.5243], ["C", 0.5, 0.6667, 0.5243], ["C", 0.5, 0.1667, 0.5243], ["C", 0.6667, 0.5, 0.5243], ["C", 0.8333, 0.8333, 0.5243], ["C", 0.6667, 1.0, 0.5243], ["C", 0.8333, 0.3333, 0.5243], ["C", 0.0, 0.6667, 0.5243], ["C", 0.0, 0.1667, 0.5243], ["Si", 0.1667, 0.5, 0.4834], ["Si", 0.3333, 0.8333, 0.4834], ["Si", 0.1667, 1.0, 0.4834], ["Si", 0.3333, 0.3333, 0.4834], ["Si", 0.5, 0.6667, 0.4834], ["Si", 0.5, 0.1667, 0.4834], ["Si", 0.6667, 0.5, 0.4834], ["Si", 0.8333, 0.8333, 0.4834], ["Si", 0.6667, 1.0, 0.4834], ["Si", 0.8333, 0.3333, 0.4834], ["Si", 0.0, 0.6667, 0.4834], ["Si", 0.0, 0.1667, 0.4834], ["C", 0.1667, 0.6667, 0.4698], ["C", 0.3333, 0.0, 0.4698], ["C", 0.1667, 0.1667, 0.4698], ["C", 0.3333, 0.5, 0.4698], ["C", 0.5, 0.8333, 0.4698], ["C", 0.5, 0.3333, 0.4698], ["C", 0.6667, 0.6667, 0.4698], ["C", 0.8333, 0.0, 0.4698], ["C", 0.6667, 0.1667, 0.4698], ["C", 0.8333, 0.5, 0.4698], ["C", 0.0, 0.8333, 0.4698], ["C", 0.0, 0.3333, 0.4698], ["Si", 0.1667, 0.6667, 0.429], ["Si", 0.3333, 0.0, 0.429], ["Si", 0.1667, 0.1667, 0.429], ["Si", 0.3333, 0.5, 0.429], ["Si", 0.5, 0.8333, 0.429], ["Si", 0.5, 0.3333, 0.429], ["Si", 0.6667, 0.6667, 0.429], ["Si", 0.8333, 0.0, 0.429], ["Si", 0.6667, 0.1667, 0.429], ["Si", 0.8333, 0.5, 0.429], ["Si", 0.0, 0.8333, 0.429], ["Si", 0.0, 0.3333, 0.429], ["C", 1.0, 0.5, 0.4155], ["C", 0.1667, 0.8333, 0.4155], ["C", 0.0, 0.0, 0.4155], ["C", 0.1667, 0.3333, 0.4155], ["C", 0.3333, 0.6667, 0.4155], ["C", 0.3333, 0.1667, 0.4155], ["C", 0.5, 0.5, 0.4155], ["C", 0.6667, 0.8333, 0.4155], ["C", 0.5, 1.0, 0.4155], ["C", 0.6667, 0.3333, 0.4155], ["C", 0.8333, 0.6667, 0.4155], ["C", 0.8333, 0.1667, 0.4155], ["Si", 1.0, 0.5, 0.3746], ["Si", 0.1667, 0.8333, 0.3746], ["Si", 0.0, 0.0, 0.3746], ["Si", 0.1667, 0.3333, 0.3746], ["Si", 0.3333, 0.6667, 0.3746], ["Si", 0.3333, 0.1667, 0.3746], ["Si", 0.5, 0.5, 0.3746], ["Si", 0.6667, 0.8333, 0.3746], ["Si", 0.5, 1.0, 0.3746], ["Si", 0.6667, 0.3333, 0.3746], ["Si", 0.8333, 0.6667, 0.3746], ["Si", 0.8333, 0.1667, 0.3746], ["C", 0.1667, 0.6667, 0.3609], ["C", 0.3333, 0.0, 0.3609], ["C", 0.1667, 0.1667, 0.3609], ["C", 0.3333, 0.5, 0.3609], ["C", 0.5, 0.8333, 0.3609], ["C", 0.5, 0.3333, 0.3609], ["C", 0.6667, 0.6667, 0.3609], ["C", 0.8333, 0.0, 0.3609], ["C", 0.6667, 0.1667, 0.3609], ["C", 0.8333, 0.5, 0.3609], ["C", 0.0, 0.8333, 0.3609], ["C", 0.0, 0.3333, 0.3609], ["H", 0.1667, 0.6667, 0.3378], ["H", 0.3333, 0.0, 0.3378], ["H", 0.1667, 0.1667, 0.3378], ["H", 0.3333, 0.5, 0.3378], ["H", 0.5, 0.8333, 0.3378], ["H", 0.5, 0.3333, 0.3378], ["H", 0.6667, 0.6667, 0.3378], ["H", 0.8333, 0.0, 0.3378], ["H", 0.6667, 0.1667, 0.3378], ["H", 0.8333, 0.5, 0.3378], ["H", 0.0, 0.8333, 0.3378], ["H", 0.0, 0.3333, 0.3378], ["Si", 0.0058, 0.4985, 0.0013], ["Si", 0.1667, 0.8306, 1.0], ["Si", 0.0004, 0.0007, 0.9995], ["Si", 0.171, 0.3352, 0.999], ["Si", 0.3348, 0.6669, 0.9994], ["Si", 0.3316, 0.1653, 0.0003], ["Si", 0.5006, 0.5016, 0.9997], ["Si", 0.667, 0.8392, 0.001], ["Si", 0.502, 0.0017, 0.9998], ["Si", 0.6651, 0.3324, 0.9993], ["Si", 0.8337, 0.6683, 0.9989], ["Si", 0.8375, 0.1693, 0.999], ["C", 0.1688, 0.667, 0.0139], ["C", 0.3339, 0.9993, 0.0133], ["C", 0.1672, 0.1675, 0.0134], ["C", 0.3353, 0.5013, 0.0134], ["C", 0.4994, 0.8351, 0.0138], ["C", 0.4999, 0.3335, 0.0129], ["C", 0.6682, 0.6694, 0.0128], ["C", 0.8353, 0.0029, 0.0135], ["C", 0.6688, 0.1681, 0.0127], ["C", 0.8343, 0.5004, 0.0122], ["C", 0.0001, 0.8323, 0.0129], ["C", 0.0032, 0.332, 0.0138], ["Si", 0.1673, 0.6669, 0.0546], ["Si", 0.3334, 0.9997, 0.0543], ["Si", 0.1666, 0.167, 0.0542], ["Si", 0.3335, 0.5001, 0.0542], ["Si", 0.4996, 0.8337, 0.0545], ["Si", 0.4999, 0.3333, 0.0542], ["Si", 0.6671, 0.6672, 0.0542], ["Si", 0.8339, 0.0009, 0.0544], ["Si", 0.6671, 0.1669, 0.0541], ["Si", 0.8333, 0.5002, 0.054], ["Si", 0.9998, 0.8329, 0.0541], ["Si", 0.0006, 0.3326, 0.0544], ["C", 0.1667, 0.5, 0.0679], ["C", 0.3333, 0.8333, 0.0679], ["C", 0.1667, 1.0, 0.0679], ["C", 0.3333, 0.3333, 0.0679], ["C", 0.5, 0.6667, 0.0679], ["C", 0.5, 0.1667, 0.0679], ["C", 0.6667, 0.5, 0.0679], ["C", 0.8333, 0.8333, 0.0679], ["C", 0.6667, 1.0, 0.0679], ["C", 0.8333, 0.3333, 0.0679], ["C", 0.0, 0.6667, 0.0679], ["C", 0.0, 0.1667, 0.0679], ["Si", 0.1667, 0.5, 0.1088], ["Si", 0.3333, 0.8333, 0.1088], ["Si", 0.1667, 1.0, 0.1088], ["Si", 0.3333, 0.3333, 0.1088], ["Si", 0.5, 0.6667, 0.1088], ["Si", 0.5, 0.1667, 0.1088], ["Si", 0.6667, 0.5, 0.1088], ["Si", 0.8333, 0.8333, 0.1088], ["Si", 0.6667, 1.0, 0.1088], ["Si", 0.8333, 0.3333, 0.1088], ["Si", 0.0, 0.6667, 0.1088], ["Si", 0.0, 0.1667, 0.1088], ["C", 0.1667, 0.6667, 0.1225], ["C", 0.3333, 0.0, 0.1225], ["C", 0.1667, 0.1667, 0.1225], ["C", 0.3333, 0.5, 0.1225], ["C", 0.5, 0.8333, 0.1225], ["C", 0.5, 0.3333, 0.1225], ["C", 0.6667, 0.6667, 0.1225], ["C", 0.8333, 0.0, 0.1225], ["C", 0.6667, 0.1667, 0.1225], ["C", 0.8333, 0.5, 0.1225], ["C", 0.0, 0.8333, 0.1225], ["C", 0.0, 0.3333, 0.1225], ["Si", 0.1667, 0.6667, 0.1632], ["Si", 0.3333, 0.0, 0.1632], ["Si", 0.1667, 0.1667, 0.1632], ["Si", 0.3333, 0.5, 0.1632], ["Si", 0.5, 0.8333, 0.1632], ["Si", 0.5, 0.3333, 0.1632], ["Si", 0.6667, 0.6667, 0.1632], ["Si", 0.8333, 0.0, 0.1632], ["Si", 0.6667, 0.1667, 0.1632], ["Si", 0.8333, 0.5, 0.1632], ["Si", 0.0, 0.8333, 0.1632], ["Si", 0.0, 0.3333, 0.1632], ["C", 1.0, 0.5, 0.1767], ["C", 0.1667, 0.8333, 0.1767], ["C", 0.0, 0.0, 0.1767], ["C", 0.1667, 0.3333, 0.1767], ["C", 0.3333, 0.6667, 0.1767], ["C", 0.3333, 0.1667, 0.1767], ["C", 0.5, 0.5, 0.1767], ["C", 0.6667, 0.8333, 0.1767], ["C", 0.5, 1.0, 0.1767], ["C", 0.6667, 0.3333, 0.1767], ["C", 0.8333, 0.6667, 0.1767], ["C", 0.8333, 0.1667, 0.1767], ["Si", 1.0, 0.5, 0.2176], ["Si", 0.1667, 0.8333, 0.2176], ["Si", 0.0, 0.0, 0.2176], ["Si", 0.1667, 0.3333, 0.2176], ["Si", 0.3333, 0.6667, 0.2176], ["Si", 0.3333, 0.1667, 0.2176], ["Si", 0.5, 0.5, 0.2176], ["Si", 0.6667, 0.8333, 0.2176], ["Si", 0.5, 1.0, 0.2176], ["Si", 0.6667, 0.3333, 0.2176], ["Si", 0.8333, 0.6667, 0.2176], ["Si", 0.8333, 0.1667, 0.2176], ["C", 0.1667, 0.6667, 0.2313], ["C", 0.3333, 0.0, 0.2313], ["C", 0.1667, 0.1667, 0.2313], ["C", 0.3333, 0.5, 0.2313], ["C", 0.5, 0.8333, 0.2313], ["C", 0.5, 0.3333, 0.2313], ["C", 0.6667, 0.6667, 0.2313], ["C", 0.8333, 0.0, 0.2313], ["C", 0.6667, 0.1667, 0.2313], ["C", 0.8333, 0.5, 0.2313], ["C", 0.0, 0.8333, 0.2313], ["C", 0.0, 0.3333, 0.2313], ["H", 0.1667, 0.6667, 0.2544], ["H", 0.3333, 0.0, 0.2544], ["H", 0.1667, 0.1667, 0.2544], ["H", 0.3333, 0.5, 0.2544], ["H", 0.5, 0.8333, 0.2544], ["H", 0.5, 0.3333, 0.2544], ["H", 0.6667, 0.6667, 0.2544], ["H", 0.8333, 0.0, 0.2544], ["H", 0.6667, 0.1667, 0.2544], ["H", 0.8333, 0.5, 0.2544], ["H", 0.0, 0.8333, 0.2544], ["H", 0.0, 0.3333, 0.2544], ["Sc", 0.8542, 0.4902, 0.9455], ["Sc", 0.4927, 0.9276, 0.7678], ["O", 0.6598, 0.3423, 0.6278], ["O", 0.0961, 0.9232, 0.8028], ["Sc", 0.6625, 0.6935, 0.942], ["O", 0.5073, 0.511, 0.6276], ["O", 0.5765, 0.5632, 0.7539], ["O", 0.8262, 0.242, 0.7331], ["Sc", 0.3477, 0.8323, 0.9399], ["Sc", 0.3331, 0.3808, 0.6587], ["Sc", 0.7568, 0.2861, 0.8167], ["O", 0.8386, 0.4041, 0.8505], ["Sc", 0.3299, 0.9403, 0.7112], ["Ga", 0.6545, 0.2177, 0.7183], ["Sc", 0.5765, 0.7681, 0.8838], ["O", 0.4003, 0.2727, 0.9098], ["O", 0.9994, 0.6437, 0.7464], ["O", 0.7672, 0.8762, 0.854], ["Sc", 0.4814, 0.1655, 0.6542], ["O", 0.343, 0.0805, 0.8523], ["O", 0.6887, 0.8823, 0.6802], ["O", 0.6632, 0.85, 0.9656], ["O", 0.6651, 0.1141, 0.8514], ["O", 0.5056, 0.8727, 0.9109], ["Sc", 0.9205, 0.7192, 0.7116], ["O", 0.924, 0.4287, 0.9136], ["O", 0.3397, 0.9262, 0.7942], ["O", 0.0931, 0.4482, 0.7391], ["O", 0.4795, 0.8344, 0.8555], ["O", 0.5064, 0.006, 0.9635], ["O", 0.6212, 0.1605, 0.9077], ["O", 0.3444, 0.2063, 0.7876], ["Sc", 0.6759, 0.7724, 0.7672], ["O", 0.1623, 0.3392, 0.6278], ["O", 0.3876, 0.3056, 0.7322], ["O", 0.7163, 0.3973, 0.7866], ["O", 0.0846, 0.7192, 0.691], ["O", 0.5058, 0.5089, 0.9643], ["O", 0.0112, 0.4892, 0.9661], ["Sc", 0.5391, 0.3677, 0.7671], ["O", 0.3081, 0.0395, 0.6774], ["Sc", 0.8418, 0.1272, 0.7697], ["Sc", 0.1542, 0.8223, 0.7693], ["Sc", 0.2161, 0.1524, 0.7501], ["O", 0.1589, 0.8307, 0.6287], ["O", 0.3472, 0.7785, 0.6845], ["O", 0.7414, 0.6237, 0.6812], ["Sc", 0.2393, 0.1571, 0.8795], ["O", 0.5245, 0.0231, 0.6288], ["O", 0.5329, 0.7901, 0.7922], ["Sc", 0.6971, 0.0176, 0.9336], ["Sc", 0.1559, 0.9899, 0.9412], ["O", 0.1783, 0.2294, 0.6823], ["O", 0.8466, 0.1922, 0.6255], ["Sc", 0.0223, 0.3196, 0.9329], ["O", 0.7489, 0.8644, 0.913], ["O", 0.062, 0.1033, 0.8526], ["O", 0.179, 0.9586, 0.7376], ["Sc", 0.8396, 0.9641, 0.715], ["Sc", 0.1711, 0.6239, 0.7175], ["Ga", 0.6608, 0.4966, 0.6488], ["Sc", 0.801, 0.2798, 0.8819], ["O", 0.3269, 0.1567, 0.9646], ["O", 0.3198, 0.1804, 0.6286], ["O", 0.5151, 0.5955, 0.9097], ["O", 0.1753, 0.3311, 0.9061], ["O", 0.9625, 0.9077, 0.6856], ["O", 0.8145, 0.6596, 0.6271], ["Sc", 0.3517, 0.4111, 0.9294], ["O", 0.9024, 0.1833, 0.6776], ["O", 0.6631, 0.3324, 0.9631], ["O", 0.1707, 0.8299, 0.964], ["O", 0.0129, 0.1336, 0.7395], ["O", 0.5091, 0.3551, 0.6726], ["O", 0.62, 0.1473, 0.6811], ["Sc", 0.165, 0.6819, 0.6548], ["O", 0.0089, 0.4989, 0.6282], ["O", 0.3345, 0.673, 0.6292], ["O", 0.9187, 0.3175, 0.7897], ["Sc", 0.6372, 0.933, 0.8246], ["O", 0.9837, 0.984, 0.6286], ["Sc", 0.4798, 0.7315, 0.6644], ["O", 0.8708, 0.1513, 0.9059], ["Sc", 0.4788, 0.0053, 0.8756], ["O", 0.8233, 0.6589, 0.9621], ["O", 0.0046, 0.996, 0.9647], ["O", 0.8419, 0.172, 0.9633], ["Sc", 0.4874, 0.18, 0.9344], ["O", 0.6837, 0.9395, 0.744], ["Sc", 0.7112, 0.0594, 0.6572], ["Sc", 0.8144, 0.8168, 0.6543], ["O", 0.6851, 0.4004, 0.7283], ["O", 0.657, 0.0831, 0.7932], ["Sc", 0.5485, 0.4821, 0.7112], ["O", 0.1135, 0.4744, 0.6789], ["O", 0.8265, 0.9572, 0.7956], ["O", 0.0817, 0.003, 0.903], ["O", 0.1795, 0.3425, 0.9636], ["Ga", 0.2974, 0.0522, 0.8131], ["Sc", 0.0453, 0.2967, 0.7101], ["Sc", 0.9511, 0.9481, 0.8249], ["O", 0.3348, 0.6736, 0.9644], ["Ga", 0.0071, 0.3375, 0.6492], ["O", 0.4951, 0.0748, 0.7365], ["Sc", 0.9124, 0.01, 0.8866], ["Sc", 0.8868, 0.4285, 0.7578], ["O", 0.2997, 0.7883, 0.7438], ["Sc", 0.1411, 0.0488, 0.6622], ["O", 0.3265, 0.9849, 0.9162], ["O", 0.8364, 0.8069, 0.7373], ["O", 0.663, 0.842, 0.6279], ["O", 0.434, 0.5535, 0.6852]]}, "structure_after_r2scan": {"lattice_angstrom": [[9.228, 5.328, 0.0], [-9.228, 5.328, 0.0], [0.0, 0.0, 46.274]], "sites_fractional": [["Si", 0.001, 0.4994, 0.5924], ["Si", 0.1647, 0.8333, 0.5935], ["Si", 0.9955, 0.9962, 0.5928], ["Si", 0.165, 0.3318, 0.5914], ["Si", 0.3339, 0.6671, 0.5932], ["Si", 0.329, 0.1663, 0.5928], ["Si", 0.4987, 0.5015, 0.5922], ["Si", 0.6645, 0.8341, 0.5923], ["Si", 0.5036, 0.0025, 0.5934], ["Si", 0.6656, 0.3332, 0.5921], ["Si", 0.8301, 0.6638, 0.5913], ["Si", 0.8348, 0.1699, 0.5903], ["C", 0.167, 0.6674, 0.5795], ["C", 0.3338, 0.0006, 0.5801], ["C", 0.163, 0.164, 0.5789], ["C", 0.3324, 0.5001, 0.579], ["C", 0.4988, 0.834, 0.5793], ["C", 0.498, 0.3334, 0.5792], ["C", 0.665, 0.6674, 0.5785], ["C", 0.8317, 0.9999, 0.5787], ["C", 0.6664, 0.1681, 0.5784], ["C", 0.8335, 0.4987, 0.579], ["C", 0.9981, 0.8316, 0.5789], ["C", 0.0014, 0.3353, 0.5777], ["Si", 0.1668, 0.6669, 0.5383], ["Si", 0.3335, 0.9999, 0.5386], ["Si", 0.1658, 0.1657, 0.538], ["Si", 0.3333, 0.5002, 0.538], ["Si", 0.4996, 0.8335, 0.5382], ["Si", 0.4994, 0.3331, 0.5381], ["Si", 0.6661, 0.6669, 0.5378], ["Si", 0.833, 0.9995, 0.5379], ["Si", 0.6661, 0.1668, 0.5377], ["Si", 0.8335, 0.4996, 0.5379], ["Si", 0.9998, 0.833, 0.5381], ["Si", 0.0005, 0.334, 0.5374], ["C", 0.1667, 0.5, 0.5243], ["C", 0.3333, 0.8333, 0.5243], ["C", 0.1667, 1.0, 0.5243], ["C", 0.3333, 0.3333, 0.5243], ["C", 0.5, 0.6667, 0.5243], ["C", 0.5, 0.1667, 0.5243], ["C", 0.6667, 0.5, 0.5243], ["C", 0.8333, 0.8333, 0.5243], ["C", 0.6667, 1.0, 0.5243], ["C", 0.8333, 0.3333, 0.5243], ["C", 0.0, 0.6667, 0.5243], ["C", 0.0, 0.1667, 0.5243], ["Si", 0.1667, 0.5, 0.4834], ["Si", 0.3333, 0.8333, 0.4834], ["Si", 0.1667, 1.0, 0.4834], ["Si", 0.3333, 0.3333, 0.4834], ["Si", 0.5, 0.6667, 0.4834], ["Si", 0.5, 0.1667, 0.4834], ["Si", 0.6667, 0.5, 0.4834], ["Si", 0.8333, 0.8333, 0.4834], ["Si", 0.6667, 1.0, 0.4834], ["Si", 0.8333, 0.3333, 0.4834], ["Si", 0.0, 0.6667, 0.4834], ["Si", 0.0, 0.1667, 0.4834], ["C", 0.1667, 0.6667, 0.4698], ["C", 0.3333, 0.0, 0.4698], ["C", 0.1667, 0.1667, 0.4698], ["C", 0.3333, 0.5, 0.4698], ["C", 0.5, 0.8333, 0.4698], ["C", 0.5, 0.3333, 0.4698], ["C", 0.6667, 0.6667, 0.4698], ["C", 0.8333, 0.0, 0.4698], ["C", 0.6667, 0.1667, 0.4698], ["C", 0.8333, 0.5, 0.4698], ["C", 0.0, 0.8333, 0.4698], ["C", 0.0, 0.3333, 0.4698], ["Si", 0.1667, 0.6667, 0.429], ["Si", 0.3333, 0.0, 0.429], ["Si", 0.1667, 0.1667, 0.429], ["Si", 0.3333, 0.5, 0.429], ["Si", 0.5, 0.8333, 0.429], ["Si", 0.5, 0.3333, 0.429], ["Si", 0.6667, 0.6667, 0.429], ["Si", 0.8333, 0.0, 0.429], ["Si", 0.6667, 0.1667, 0.429], ["Si", 0.8333, 0.5, 0.429], ["Si", 0.0, 0.8333, 0.429], ["Si", 0.0, 0.3333, 0.429], ["C", 1.0, 0.5, 0.4155], ["C", 0.1667, 0.8333, 0.4155], ["C", 0.0, 0.0, 0.4155], ["C", 0.1667, 0.3333, 0.4155], ["C", 0.3333, 0.6667, 0.4155], ["C", 0.3333, 0.1667, 0.4155], ["C", 0.5, 0.5, 0.4155], ["C", 0.6667, 0.8333, 0.4155], ["C", 0.5, 1.0, 0.4155], ["C", 0.6667, 0.3333, 0.4155], ["C", 0.8333, 0.6667, 0.4155], ["C", 0.8333, 0.1667, 0.4155], ["Si", 1.0, 0.5, 0.3746], ["Si", 0.1667, 0.8333, 0.3746], ["Si", 0.0, 0.0, 0.3746], ["Si", 0.1667, 0.3333, 0.3746], ["Si", 0.3333, 0.6667, 0.3746], ["Si", 0.3333, 0.1667, 0.3746], ["Si", 0.5, 0.5, 0.3746], ["Si", 0.6667, 0.8333, 0.3746], ["Si", 0.5, 1.0, 0.3746], ["Si", 0.6667, 0.3333, 0.3746], ["Si", 0.8333, 0.6667, 0.3746], ["Si", 0.8333, 0.1667, 0.3746], ["C", 0.1667, 0.6667, 0.3609], ["C", 0.3333, 0.0, 0.3609], ["C", 0.1667, 0.1667, 0.3609], ["C", 0.3333, 0.5, 0.3609], ["C", 0.5, 0.8333, 0.3609], ["C", 0.5, 0.3333, 0.3609], ["C", 0.6667, 0.6667, 0.3609], ["C", 0.8333, 0.0, 0.3609], ["C", 0.6667, 0.1667, 0.3609], ["C", 0.8333, 0.5, 0.3609], ["C", 0.0, 0.8333, 0.3609], ["C", 0.0, 0.3333, 0.3609], ["H", 0.1667, 0.6667, 0.3378], ["H", 0.3333, 0.0, 0.3378], ["H", 0.1667, 0.1667, 0.3378], ["H", 0.3333, 0.5, 0.3378], ["H", 0.5, 0.8333, 0.3378], ["H", 0.5, 0.3333, 0.3378], ["H", 0.6667, 0.6667, 0.3378], ["H", 0.8333, 0.0, 0.3378], ["H", 0.6667, 0.1667, 0.3378], ["H", 0.8333, 0.5, 0.3378], ["H", 0.0, 0.8333, 0.3378], ["H", 0.0, 0.3333, 0.3378], ["Si", 0.0052, 0.4972, 0.0012], ["Si", 0.1672, 0.8296, 0.0002], ["Si", 0.9994, 0.9994, 0.0002], ["Si", 0.1697, 0.3323, 0.9993], ["Si", 0.3341, 0.6658, 0.9994], ["Si", 0.3318, 0.1643, 0.0003], ["Si", 0.4991, 0.5005, 0.9997], ["Si", 0.6664, 0.8385, 0.001], ["Si", 0.5007, 0.0002, 0.9995], ["Si", 0.6626, 0.3298, 0.9994], ["Si", 0.8335, 0.6678, 0.9995], ["Si", 0.8355, 0.1673, 0.9992], ["C", 0.1679, 0.6653, 0.0139], ["C", 0.3337, 0.9983, 0.0134], ["C", 0.1671, 0.1657, 0.0136], ["C", 0.334, 0.5, 0.0134], ["C", 0.4988, 0.8341, 0.0137], ["C", 0.4992, 0.3329, 0.013], ["C", 0.6675, 0.6686, 0.0129], ["C", 0.8343, 0.0016, 0.0138], ["C", 0.6671, 0.1665, 0.0128], ["C", 0.8333, 0.4986, 0.012], ["C", 0.0003, 0.8314, 0.0132], ["C", 0.002, 0.3307, 0.0137], ["Si", 0.1671, 0.6665, 0.0545], ["Si", 0.3334, 0.9995, 0.0543], ["Si", 0.1667, 0.1667, 0.0543], ["Si", 0.3332, 0.4999, 0.0541], ["Si", 0.4994, 0.8335, 0.0544], ["Si", 0.4995, 0.3331, 0.0542], ["Si", 0.6669, 0.6672, 0.0541], ["Si", 0.8337, 0.0007, 0.0544], ["Si", 0.6666, 0.1664, 0.054], ["Si", 0.8331, 0.4997, 0.0539], ["Si", 0.9999, 0.8327, 0.0542], ["Si", 0.0005, 0.3323, 0.0543], ["C", 0.1667, 0.5, 0.0679], ["C", 0.3333, 0.8333, 0.0679], ["C", 0.1667, 1.0, 0.0679], ["C", 0.3333, 0.3333, 0.0679], ["C", 0.5, 0.6667, 0.0679], ["C", 0.5, 0.1667, 0.0679], ["C", 0.6667, 0.5, 0.0679], ["C", 0.8333, 0.8333, 0.0679], ["C", 0.6667, 1.0, 0.0679], ["C", 0.8333, 0.3333, 0.0679], ["C", 0.0, 0.6667, 0.0679], ["C", 0.0, 0.1667, 0.0679], ["Si", 0.1667, 0.5, 0.1088], ["Si", 0.3333, 0.8333, 0.1088], ["Si", 0.1667, 1.0, 0.1088], ["Si", 0.3333, 0.3333, 0.1088], ["Si", 0.5, 0.6667, 0.1088], ["Si", 0.5, 0.1667, 0.1088], ["Si", 0.6667, 0.5, 0.1088], ["Si", 0.8333, 0.8333, 0.1088], ["Si", 0.6667, 1.0, 0.1088], ["Si", 0.8333, 0.3333, 0.1088], ["Si", 0.0, 0.6667, 0.1088], ["Si", 0.0, 0.1667, 0.1088], ["C", 0.1667, 0.6667, 0.1225], ["C", 0.3333, 0.0, 0.1225], ["C", 0.1667, 0.1667, 0.1225], ["C", 0.3333, 0.5, 0.1225], ["C", 0.5, 0.8333, 0.1225], ["C", 0.5, 0.3333, 0.1225], ["C", 0.6667, 0.6667, 0.1225], ["C", 0.8333, 0.0, 0.1225], ["C", 0.6667, 0.1667, 0.1225], ["C", 0.8333, 0.5, 0.1225], ["C", 0.0, 0.8333, 0.1225], ["C", 0.0, 0.3333, 0.1225], ["Si", 0.1667, 0.6667, 0.1632], ["Si", 0.3333, 0.0, 0.1632], ["Si", 0.1667, 0.1667, 0.1632], ["Si", 0.3333, 0.5, 0.1632], ["Si", 0.5, 0.8333, 0.1632], ["Si", 0.5, 0.3333, 0.1632], ["Si", 0.6667, 0.6667, 0.1632], ["Si", 0.8333, 0.0, 0.1632], ["Si", 0.6667, 0.1667, 0.1632], ["Si", 0.8333, 0.5, 0.1632], ["Si", 0.0, 0.8333, 0.1632], ["Si", 0.0, 0.3333, 0.1632], ["C", 1.0, 0.5, 0.1767], ["C", 0.1667, 0.8333, 0.1767], ["C", 0.0, 0.0, 0.1767], ["C", 0.1667, 0.3333, 0.1767], ["C", 0.3333, 0.6667, 0.1767], ["C", 0.3333, 0.1667, 0.1767], ["C", 0.5, 0.5, 0.1767], ["C", 0.6667, 0.8333, 0.1767], ["C", 0.5, 1.0, 0.1767], ["C", 0.6667, 0.3333, 0.1767], ["C", 0.8333, 0.6667, 0.1767], ["C", 0.8333, 0.1667, 0.1767], ["Si", 1.0, 0.5, 0.2176], ["Si", 0.1667, 0.8333, 0.2176], ["Si", 0.0, 0.0, 0.2176], ["Si", 0.1667, 0.3333, 0.2176], ["Si", 0.3333, 0.6667, 0.2176], ["Si", 0.3333, 0.1667, 0.2176], ["Si", 0.5, 0.5, 0.2176], ["Si", 0.6667, 0.8333, 0.2176], ["Si", 0.5, 1.0, 0.2176], ["Si", 0.6667, 0.3333, 0.2176], ["Si", 0.8333, 0.6667, 0.2176], ["Si", 0.8333, 0.1667, 0.2176], ["C", 0.1667, 0.6667, 0.2313], ["C", 0.3333, 0.0, 0.2313], ["C", 0.1667, 0.1667, 0.2313], ["C", 0.3333, 0.5, 0.2313], ["C", 0.5, 0.8333, 0.2313], ["C", 0.5, 0.3333, 0.2313], ["C", 0.6667, 0.6667, 0.2313], ["C", 0.8333, 0.0, 0.2313], ["C", 0.6667, 0.1667, 0.2313], ["C", 0.8333, 0.5, 0.2313], ["C", 0.0, 0.8333, 0.2313], ["C", 0.0, 0.3333, 0.2313], ["H", 0.1667, 0.6667, 0.2544], ["H", 0.3333, 0.0, 0.2544], ["H", 0.1667, 0.1667, 0.2544], ["H", 0.3333, 0.5, 0.2544], ["H", 0.5, 0.8333, 0.2544], ["H", 0.5, 0.3333, 0.2544], ["H", 0.6667, 0.6667, 0.2544], ["H", 0.8333, 0.0, 0.2544], ["H", 0.6667, 0.1667, 0.2544], ["H", 0.8333, 0.5, 0.2544], ["H", 0.0, 0.8333, 0.2544], ["H", 0.0, 0.3333, 0.2544], ["Sc", 0.8468, 0.4883, 0.9465], ["Sc", 0.5184, 0.9118, 0.7673], ["O", 0.6582, 0.3349, 0.628], ["O", 0.1191, 0.9073, 0.8017], ["Sc", 0.6657, 0.6924, 0.943], ["O", 0.5008, 0.5069, 0.6282], ["O", 0.5923, 0.534, 0.7547], ["O", 0.8511, 0.2309, 0.7343], ["Sc", 0.3517, 0.8303, 0.9391], ["Sc", 0.3181, 0.3802, 0.6603], ["Sc", 0.78, 0.2633, 0.8155], ["O", 0.8417, 0.3901, 0.8486], ["Sc", 0.3801, 0.9589, 0.7112], ["Ga", 0.6892, 0.2202, 0.7176], ["Sc", 0.5892, 0.7555, 0.8842], ["O", 0.3803, 0.2548, 0.9092], ["O", 0.0277, 0.6262, 0.7472], ["O", 0.7847, 0.8581, 0.8544], ["Sc", 0.481, 0.1583, 0.6543], ["O", 0.3652, 0.0485, 0.8506], ["O", 0.702, 0.8783, 0.6805], ["O", 0.6635, 0.8497, 0.9656], ["O", 0.6929, 0.0971, 0.8517], ["O", 0.5099, 0.8639, 0.9103], ["Sc", 0.8952, 0.6402, 0.7125], ["O", 0.9028, 0.4216, 0.914], ["O", 0.3628, 0.9053, 0.7931], ["O", 0.1245, 0.4373, 0.7369], ["O", 0.4985, 0.8185, 0.8543], ["O", 0.5024, 0.0034, 0.9629], ["O", 0.623, 0.1509, 0.9067], ["O", 0.37, 0.1885, 0.7867], ["Sc", 0.6932, 0.744, 0.7674], ["O", 0.1603, 0.329, 0.627], ["O", 0.4067, 0.2839, 0.7309], ["O", 0.7448, 0.3673, 0.7829], ["O", 0.0583, 0.6527, 0.6894], ["O", 0.5043, 0.5093, 0.9644], ["O", 0.0081, 0.488, 0.9658], ["Sc", 0.5615, 0.3341, 0.7643], ["O", 0.3116, 0.0221, 0.6775], ["Sc", 0.8633, 0.1001, 0.7694], ["Sc", 0.1811, 0.8117, 0.7669], ["Sc", 0.2339, 0.1396, 0.7499], ["O", 0.1586, 0.8292, 0.6288], ["O", 0.3514, 0.7746, 0.6829], ["O", 0.7342, 0.6097, 0.6805], ["Sc", 0.2536, 0.0949, 0.881], ["O", 0.5271, 0.0191, 0.6289], ["O", 0.5532, 0.7694, 0.7918], ["Sc", 0.7066, 0.0171, 0.9331], ["Sc", 0.153, 0.9867, 0.9434], ["O", 0.1765, 0.2094, 0.6823], ["O", 0.8468, 0.1856, 0.6254], ["Sc", 0.0238, 0.3333, 0.9346], ["O", 0.7559, 0.8643, 0.9131], ["O", 0.0851, 0.0718, 0.8538], ["O", 0.2178, 0.9587, 0.7374], ["Sc", 0.8592, 0.9304, 0.7151], ["Sc", 0.1963, 0.6163, 0.7147], ["Ga", 0.6516, 0.4867, 0.6481], ["Sc", 0.8077, 0.2737, 0.8818], ["O", 0.3298, 0.1546, 0.9647], ["O", 0.3195, 0.1666, 0.6285], ["O", 0.5308, 0.5864, 0.91], ["O", 0.1864, 0.3973, 0.9092], ["O", 0.9719, 0.8893, 0.6838], ["O", 0.8111, 0.6498, 0.6268], ["Sc", 0.3488, 0.4113, 0.9291], ["O", 0.8986, 0.1971, 0.6775], ["O", 0.6579, 0.3279, 0.9631], ["O", 0.1745, 0.8297, 0.9642], ["O", 0.0247, 0.1096, 0.7386], ["O", 0.4996, 0.3448, 0.6721], ["O", 0.6043, 0.1176, 0.6839], ["Sc", 0.171, 0.68, 0.6533], ["O", 0.0118, 0.4956, 0.6283], ["O", 0.3376, 0.6683, 0.6289], ["O", 0.9514, 0.2905, 0.7911], ["Sc", 0.6595, 0.91, 0.8243], ["O", 0.9839, 0.9787, 0.6283], ["Sc", 0.4871, 0.7251, 0.6638], ["O", 0.887, 0.1536, 0.906], ["Sc", 0.5003, 0.9889, 0.8738], ["O", 0.8247, 0.66, 0.9628], ["O", 0.0015, 0.9937, 0.9654], ["O", 0.8379, 0.1697, 0.9637], ["Sc", 0.4874, 0.175, 0.9334], ["O", 0.7051, 0.9156, 0.7444], ["Sc", 0.7145, 0.0516, 0.6572], ["Sc", 0.8203, 0.8082, 0.6539], ["O", 0.7221, 0.4094, 0.7219], ["O", 0.6823, 0.0612, 0.7935], ["Sc", 0.5489, 0.4691, 0.7104], ["O", 0.1513, 0.4575, 0.6764], ["O", 0.8484, 0.9302, 0.7959], ["O", 0.0737, 0.9797, 0.9052], ["O", 0.1762, 0.3338, 0.964], ["Ga", 0.3196, 0.0313, 0.8113], ["Sc", 0.0548, 0.2774, 0.7086], ["Sc", 0.9703, 0.919, 0.8259], ["O", 0.3358, 0.6747, 0.9644], ["Ga", 0.0093, 0.3349, 0.6483], ["O", 0.5358, 0.0921, 0.7407], ["Sc", 0.9225, 0.0048, 0.8863], ["Sc", 0.9373, 0.4131, 0.7597], ["O", 0.3327, 0.7885, 0.7406], ["Sc", 0.147, 0.0315, 0.6607], ["O", 0.3246, 0.9821, 0.9139], ["O", 0.8497, 0.7693, 0.7367], ["O", 0.6646, 0.8385, 0.6283], ["O", 0.4406, 0.5532, 0.6873]]}, "definitions": "The barrier for holes is the channel's valence edge less the insulator's, and that for electrons is the insulator's conduction edge less the channel's. By our own rule, the glass's valence edge passes over one filled level for every 20 anions, which in oxides usually puts it 0.2 to 0.7 eV under the highest, and with nitrogen can put it further. Its conduction edge passes over up to as many empty levels that are spread over fewer than ten atoms.", "run_times": ["r²SCAN and HSE06 on the channel's crystal (8 atoms): 8 s on 16 vCPUs (Intel Xeon).", "melt, quench and vibrations of the glass with PET-MAD, 6 runs (105 atoms): 1,717 to 2,238 s each on 4 vCPUs (AMD EPYC).", "r²SCAN relaxation of the glass in the DFT code, 6 runs (105 atoms): 118 to 232 s each on 16 vCPUs (AMD EPYC, Intel Xeon).", "levels of the glass in the DFT code, once with HSE06 and twice with dielectric-dependent PBE0, 6 runs (105 atoms): 243 to 508 s each on 16 vCPUs (AMD EPYC, Intel Xeon).", "melt and quench of the insulator on the channel with PET-MAD, 10 runs (280 atoms): 1,095 to 1,668 s each on 16 vCPUs (AMD EPYC).", "r²SCAN relaxation of the stack in the DFT code, 10 runs (376 atoms): 184 to 478 s each on 16 vCPUs (Intel Xeon)."]}